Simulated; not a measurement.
{"formula": "InGaP2", "space_group": "I-42d", "property": "point defect", "of": {"defect": "Mg on In's site"}, "method": {"name": "DD-RSH-CAM supercell at one k-point, with the atoms held where r²SCAN left them after a search in PBEsol, and corrected for its size", "program": "VASP 6.6.1, with our DFT code for the band gap and the permittivities, and pydefect 0.10.1 for the correction", "known_error": "Four deep acceptors' levels were 0.4 to 1.2 eV deeper than measured."}, "notes": ["Charges from +1 to −1 were calculated, in a supercell of 48 atoms whose images lie 10.6 Å apart. There, at one mean-value k-point, away from Γ, VASP relaxed eight defect structures with PBEsol, and then, with r²SCAN, the best at each charge that the defect held. A relaxation stops, often at its first step in the second functional, once it is predicted to gain under 4 meV more in the first or 8 meV in the second, and that gain is counted. One that runs out of steps may have up to 50 meV left. The size correction (after Kumagai and Oba) uses a static permittivity of 12.1 to 12.2 by axis.", "Only the nearest neighbours are listed, so longer bonds may be left out.", "A shallow level's depth isn't the hybrid's own, since the model takes its mass and permittivity from the study in r²SCAN.", "The remaining notes are on the crystal's structure and ground state.", "The gap in r²SCAN is typically 20 to 30% too narrow, by our tests."], "caution": "Some of these results are doubtful; see the notes after them.", "structure": {"cell": {"a": 5.69, "c": 11.279}, "sites": [["In", "4a", 0, 0, 0], ["Ga", "4b", 0, 0, 0.5], ["P", "8d", 0.2771, 0.25, 0.125]], "relaxed_in": "r²SCAN", "starting_structure": "a calculated one from the Alexandria database"}, "values": {"host_band_gap_eV": 2.03, "stable_charges": [0, -1], "transition_levels": [{"charges": "0/-1", "above_valence_band_eV": 0.04, "below_conduction_band_eV": 1.99, "kind": "shallow acceptor"}]}, "ground_state": {"method": "r²SCAN", "program": "our DFT code", "energy_above_hull_meV_per_atom": 12, "magnetic_order": "none"}, "notes_on_the_results": {"notes": ["VASP then ran DD-RSH-CAM on two of the defect's structures and on the perfect cell, with the atoms held. Those are the states that were stable in r²SCAN or might become so, and the hybrid hasn't tested any other charge. The valence-band top is the perfect cell's highest level, moved by r²SCAN's step from its k-point to the true top, and the gap of 2.0 eV is DD-RSH-CAM's by our DFT code. DD-RSH-CAM's share of exact exchange falls from 100% at short range to 10% at long range, which is the inverse of the crystal's electronic permittivity, and is half way between at 0.4 Å.", "As the Fermi level rises through the gap, the defect's charge goes from 0 to −1. (0/−1) is shallow: no deeper state of its hole was found, and a hydrogen-like model with a calculated band mass of 0.44 free-electron masses binds it by roughly 0.04 eV. No positive state was found to be stable in the gap.", "Counting from the valence-band top, the study from r²SCAN's energies, in HSE06's gap of 2.0 eV, has (0/−1) shallow, about 0.04 eV from the valence-band top by a hydrogen-like model.", "At a charge of −1, it has 4 P at 2.51 Å, where In had 4 P at 2.55 Å.", "In DD-RSH-CAM some of the charge is in a band at a charge of 0, so that state is left out.", "These further numbers aren't settled. A state at a charge of 0 isn't counted, since some of the charge is in a band. If it is counted, then by DD-RSH-CAM's own states, at 0 and −1, (0/−1) lies 0.23 eV above the valence-band top. The energy of so spread a hole depends on the cell. At its one k-point, the perfect crystal's highest filled level lies 0.17 eV below the valence-band top, and the hole gains up to 0.19 eV by exchange with itself.", "The remaining notes are on the crystal's structure and ground state.", "Learned potentials relaxed some other structures of this formula and put them higher, and DFT didn't calculate them, so one may still be lower."]}, "run_times": {"this_property": ["Our DFT code, r²SCAN DFPT permittivity and Born charges with their ground state (8 atoms, 75 k-points, 8×8×8 k-mesh for the density and further k-points of its own for the field's response): 63 s on 4 vCPUs (AMD EPYC).", "Our DFT code, RPA@r²SCAN dielectric matrix at one q-point with its ground state (8 atoms, 4 k-points, 762 empty bands, 150 eV screening cutoff): 12 s on 16 vCPUs (AMD EPYC).", "Our DFT code, DD-RSH-CAM single point (8 atoms, 75 k-points): 27 s on 16 vCPUs (AMD EPYC).", "Our DFT code, DD-RSH-CAM's screened stand-in single point with band energies (8 atoms, 75 k-points, bands at 3 k-points): 58 s on 16 vCPUs (AMD EPYC).", "Our DFT code, r²SCAN single point (8 atoms, 75 k-points): 7 s on 4 vCPUs (AMD EPYC).", "Our DFT code, HSE06 single point with band energies (8 atoms, 75 k-points, bands at 3 k-points): 41 s on 16 vCPUs (Intel Xeon).", "Our DFT code, r²SCAN single point with band energies (8 atoms, 5×5×5 k-mesh, bands at 4 k-points): 5 s on 4 vCPUs (AMD EPYC).", "Our DFT code, r²SCAN DFPT Γ-point phonons, permittivity and Born charges with their ground state (8 atoms, 75 k-points, 8×8×8 k-mesh for the density and further k-points of its own for the field's response): 34 s on 16 vCPUs (AMD EPYC).", "pydefect, finite-size charge corrections, 8 runs: 2 to 3 s each on 4 vCPUs, summing to 17 s.", "Its runs, timed or not, include those on the perfect crystal, and the semilocal search for the defect's structures."]}}